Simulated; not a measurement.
{"film": "amorphous In–Ga–Zn oxide (In:Ga:Zn = 2:3:1)", "defect": "one N in place of an O", "series": "N atoms in place of O in amorphous In–Ga–Zn oxide (In:Ga:Zn = 2:3:1), from site to site", "method": "Plane-wave PAW DFT in our DFT code, at the one k-point (¼, ¼, ¼) and at the film's own fixed lattice. r²SCAN found the structures, with the middle of a smooth cutoff at 330 eV in the searches and then at 540 eV. HSE06, DD-PBE0 and HISS are single points at those structures, at 510 eV. DD-PBE0 has 1/ε∞ = 0.282 of exact exchange, by the film's calculated ε∞, and HISS is a double range-separated hybrid. An even number of electrons was relaxed without spin, and then tested for a lower magnetic state in r²SCAN, but not in the hybrids. \"HSE06, relaxed\" is no single point, but has each structure converged again in HSE06. At each charge DFT relaxed starting structures about the site. Where a first round of those gave a form of the wanted sort, with an even number of electrons, a learned potential proposed more. The lowest form of that sort was taken, which needn't be the lowest in the cell. Where hops were searched, it then settled, step by step, into any lower minimum that it reaches with its charge kept, either over less than 0.2 eV or, if that minimum is no hop away, by a way no higher than its lowest hop. The film wasn't annealed about it. At −1 it's the ion N³⁻ at the chosen O's site, or within 2.5 Å of it. At 0 that N has one hole, and at +1 it's bonded to a neighbouring O, wherever the two then lie. A lone N with two holes, or one that is bonded to several O, wasn't searched. A single hole counts as trapped if two atoms have at least 0.45 of its spin in r²SCAN, by Hirshfeld's moments. r²SCAN tends to spread a hole, and to distort the film too little about it. It may find none where a hybrid would, and the hybrids' single points may bind one too weakly. That, or a missed form, would make the correlation energy U too low. A formation energy has the Fermi level at the same method's conduction edge, counts N from ½N₂ and O from ½O₂ at rest, and has Kumagai and Oba's correction for a charge's images. A level (q/q′) is the Fermi level at which those charges' lowest forms tie. Unless they say otherwise, levels are counted from the same method's conduction edge in the perfect cell, with its atoms at rest, so a positive one is in the band. The valence edge is that cell's highest filled level, and a level under it means that the holes would rather be in the band. Two charges' forms may lie at different places, and what is calculated from both then includes the energy of that move. The edges are from a 2×2×2 mesh through Γ. Electrons that spread over more than a quarter of the atoms are the band's, and give no value. Atoms' charges and spins, lengths and harmonic wavenumbers are r²SCAN's, the last with all but the defect's own atoms held. A free energy adds the ideal gases, those atoms' modes and an O₂'s spin states, less the chosen O's three modes for each O of the film that those atoms include or replace, and no other change in the film's vibrations or edges. To see whether the glass itself had relaxed, each of r²SCAN's forms was undone and relaxed, which can miss a gain. A form one hop away wasn't, and may include one. It's the end of a hop that was recorded, and others may end lower. In, Ga and Zn count as bonded to O, F or N within 2.65, 2.35 and 2.5 Å, and to Cl within 0.35 more. Two anions are bonded within 2.1 Å, or 2.3 with Cl. A metal's count of O leaves out an added O₂. Its bond to O is broken or made if it passes that length by 0.15 Å on both sides. Coordinates are in Å from the middle of the defect's anions, or from the O that has most of a lone hole, as are a form's distances to the chosen site and to other forms. The film's change leaves out any atom that is added or taken out, with its bonds.", "film's_making": "The film is modelled by 8 cubic, periodic and stoichiometric cells of 174 atoms, with no surface and no hydrogen of their own. A learned potential cooled each from a melt, at 10 K/ps from 1,900 to 700 K, at no pressure. r²SCAN relaxed the cells to zero pressure, though a cube keeps a shear stress of about 1 GPa, and aged them: it put a vacancy (neutral, and +2) or a proton at each O, or a hydride beside each metal atom, relaxed, undid that and relaxed again, and kept any form that was over 0.04 eV lower with no O–O or metal–metal bond. A wider search can still find lower ones. A sputtered or ALD film isn't made so, and its structure may differ.", "known_errors": "At 30 sites of ten such defects in three compositions, r²SCAN's search was repeated with up to twice the starts and other random shakes. Of their 55 forms, 51 kept their energy within 0.05 eV. The other four differed by 0.3 to 0.5 eV (20 to 35% of r²SCAN's mean gap), two each way, so a search can miss a lower form. In cells four times as large, relaxed again in r²SCAN at the lower cutoff and with no new search, 55 formation energies moved by 0.13 eV, and 39 levels by 0.12 (root mean squares; both about 9% of that gap). Those of charged added O, of two holes and of two trapped electrons moved by up to 0.5. At the same structures, 16 r²SCAN levels differed in VASP by 0.04 eV, and 47 formation energies by 0.08 (root mean squares; 3 and 6% of that gap). From each method's conduction edge, 27 two-electron levels of added O, and of N, F or Cl in an O's place, lay on average 0.60 eV higher in r²SCAN than in the RPA with G₀W₀'s edge, and 0.42 higher in HSE06 (20 and 14% of G₀W₀'s gap). DD-PBE0's and HISS's differed from the RPA's by 2 and 4% of it (root mean squares).", "lab_check": "No energy or level of this defect in an amorphous film was compared with a measurement, so those and their trends with composition are unchecked. In crystals, the enthalpies of making Zn₃N₂, GaN and InN from their metals' oxides and N₂, with O₂ given off, were compared with measured ones, at 298 K and with r²SCAN's harmonic modes. HSE06's were 8% too low (0.39 eV for each N; a root mean square), which misses our bar of 0.2 eV, DD-PBE0's 8%, r²SCAN's 6% and HISS's 3%. HSE06's changes between metals were off by 22% of the measured changes, within our bar of 50%. In crystalline ZnO, the (0/−1) level's depth under the conduction edge was compared with a measured optical threshold. HSE06's was 45% too shallow (0.95 eV), which misses our bar of 0.3 eV, r²SCAN's 72%, DD-PBE0's 30% and HISS's 27%, though a threshold can overstate a level's depth. There HSE06 puts most of the neutral form's hole on N, as is observed. The level's change between oxides is unchecked. HSE06's gap of amorphous InGaZnO₄ is 21% under measured ones, and DD-PBE0's and HISS's are 8 to 9% over.", "cell": {"atoms": "In24 Ga36 Zn12 O102", "side_Å": 12.95, "film's_density_g/cm³": 5.81}, "site": "cell 5, site 104 (In2Ga2), an O that was chosen at random, apart from its cell's others", "that_O_in_the_perfect_film": {"its_metals_(and_how_many_O_each_has)": "Ga at 1.87 Å (4 O), Ga at 2.04 Å (5 O), In at 2.26 Å (6 O), In at 2.41 Å (5 O)", "Bader_charge_e": -1.32, "electron's_potential_energy_over_the_mean_at_O_eV": -0.18, "atoms_within_3.5_Å_of_it_xyz": "O 0.00 0.00 0.00; Ga 1.81 0.28 -0.34; Ga -0.69 -1.87 -0.41; In -1.71 1.05 -1.05; In -0.87 0.74 2.13; O -1.41 -1.82 1.47; O -2.39 -0.99 -0.93; O -2.64 0.97 1.01; O 2.04 2.00 -1.01; O 0.84 -2.92 -0.09; O 2.76 0.51 1.22; O -0.63 2.94 -0.90; O 2.66 -1.01 -1.34; O -0.35 -2.15 -2.31; O -0.75 0.99 -2.99; O 0.13 2.55 2.04; O 0.48 -0.34 3.24; Zn 0.80 3.28 0.43"}, "cell's_gap_eV": {"r²SCAN": 1.56, "HSE06": 2.67, "DD-PBE0": 3.69, "HISS": 3.62, "HSE06, relaxed": 2.74}, "calculated_static_permittivity_in_the_correction": 12.9, "charges": [{"charge": "+1", "starting_structures": "33, of which 3 shared their charge with a band, or had no bond to hold it", "it_is": "N bonded to an O", "bonds": ["O–N at 1.573 Å"], "its_anions": [{"atom": "O", "its_metals_(and_how_many_O_each_has)": "Zn at 2.03 Å (4 O), In at 2.24 Å (6 O), In at 2.40 Å (5 O)", "Bader_charge_e": -0.91}, {"atom": "N", "its_metals_(and_how_many_O_each_has)": "Ga at 1.94 Å (3 O), In at 2.15 Å (5 O), In at 2.29 Å (4 O)", "Bader_charge_e": -0.93}], "from_the_chosen_site_Å": 1.61, "film's_change": {"furthest_move": "O by 0.87 Å", "move_over_0.5_Å": "3 O and 1 Ga", "bonds_broken": "2 In–O and 1 Zn–O", "bonds_made": "1 In–O"}, "atoms_within_3.5_Å_xyz": "O -0.08 0.74 -0.27; N 0.08 -0.74 0.27; In -1.73 -0.89 -0.89; Ga 1.94 -1.17 -0.07; Zn 0.81 2.04 1.02; In 0.95 0.78 -2.25; In -0.80 -0.63 2.38; O 2.55 0.27 -1.03; O 0.20 1.13 2.54; O -0.68 -0.69 -2.72; O -2.65 -0.72 1.26; O 2.83 -1.03 1.53", "its_own_atoms'_wavenumbers_cm⁻¹": [706, 646, 514, 421, 336, 250], "highest_filled_Kohn–Sham_level,_where_it's_over_the_valence_edge_and_lies_at_the_defect,_from_the_conduction_edge_eV": {"HSE06": -2.51, "DD-PBE0": -3.5, "HISS": -3.42, "HSE06, relaxed": -2.44}, "formation_energy_eV": {"r²SCAN": 5.94, "HSE06": 6.02, "DD-PBE0": 6.49, "HISS": 6.66, "HSE06, relaxed": 6.04}, "of_which_the_images'_correction_in_r²SCAN_eV": 0.11, "to_add_for_a_free_energy_eV": {"against": "1 bar of N₂ and 0.2 bar of O₂"}}, {"charge": "0", "starting_structures": "8, of which 1 shared their charge with a band, or had no bond to hold it", "its_anions": [{"atom": "N", "its_metals_(and_how_many_O_each_has)": "Ga at 1.90 Å (3 O), In at 2.18 Å (5 O), In at 2.23 Å (4 O)", "Bader_charge_e": -1.16, "spin": 0.79}], "atoms_with_at_least_0.1_of_the_hole's_spin": [{"atom": "N", "its_metals_(and_how_many_O_each_has)": "Ga at 1.90 Å (3 O), In at 2.18 Å (5 O), In at 2.23 Å (4 O)", "Bader_charge_e": -1.16, "spin": 0.79, "is_the_defect's_own_atom": true}], "from_the_chosen_site_Å": 0.33, "film's_change": {"furthest_move": "Ga by 0.50 Å", "bonds_broken": "1 Zn–O"}, "atoms_within_3.5_Å_xyz": "N 0.00 0.00 0.00; Ga 1.84 0.01 -0.47; In -1.68 0.66 -1.22; In -0.86 0.55 1.99; Ga -0.91 -2.62 -0.63; O -1.42 -2.23 1.22; O -0.60 2.66 -1.03; O -2.72 0.64 0.88; O -2.41 -1.39 -1.11; O 2.80 0.22 1.09; O 2.20 1.61 -1.33; O 0.13 2.35 1.99; O 0.44 -0.60 3.13; O -0.75 0.67 -3.16; O 2.67 -1.33 -1.45; Zn 0.59 3.28 0.40; O 0.81 -3.27 -0.26; Ga 2.12 -0.11 2.74", "formation_energy_eV": {"r²SCAN": 4.74, "HSE06": 4.77, "DD-PBE0": 4.77, "HISS": 4.83, "HSE06, relaxed": 4.76}}, {"charge": "−1", "starting_structures": "25", "it_is": "a nitride ion", "its_anions": [{"atom": "N", "its_metals_(and_how_many_O_each_has)": "Ga at 1.86 Å (3 O), Ga at 1.95 Å (4 O), In at 2.16 Å (5 O), In at 2.24 Å (4 O)", "Bader_charge_e": -1.61}], "from_the_chosen_site_Å": 0.07, "film's_change": {"furthest_move": "O by 0.43 Å", "bonds_broken": "1 In–O and 1 Ga–O"}, "atoms_within_3.5_Å_xyz": "N 0.00 0.00 0.00; Ga 1.81 0.24 -0.38; Ga -0.59 -1.81 -0.42; In -1.61 0.99 -1.05; In -0.76 0.70 1.99; O -1.43 -1.93 1.42; O -2.40 -1.07 -0.98; O -2.67 0.94 1.01; O 2.12 1.96 -1.07; O 2.82 0.45 1.17; O -0.56 2.93 -0.96; O 0.85 -3.02 -0.15; O 2.68 -1.07 -1.39; O 0.26 2.54 2.00; O -0.36 -2.23 -2.35; Zn 0.94 3.11 0.33; O 0.53 -0.39 3.21; O -0.77 1.05 -3.11", "its_own_atoms'_wavenumbers_cm⁻¹": [731, 553, 470], "highest_filled_Kohn–Sham_level,_where_it's_over_the_valence_edge_and_lies_at_the_defect,_from_the_conduction_edge_eV": {"r²SCAN": -1.12, "HSE06": -2.05, "DD-PBE0": -3.02, "HISS": -2.86, "HSE06, relaxed": -2.12}, "formation_energy_eV": {"r²SCAN": 3.82, "HSE06": 3.52, "DD-PBE0": 3.11, "HISS": 3.22, "HSE06, relaxed": 3.49}, "of_which_the_images'_correction_in_r²SCAN_eV": 0.13, "to_add_for_a_free_energy_eV": {"against": "1 bar of N₂ and 0.2 bar of O₂", "100 °C": -0.04}}], "between_the_charges'_forms_in_r²SCAN_Å": {"+1 and 0": 1.4, "+1 and −1": 1.6, "0 and −1": 0.3}, "levels_from_the_conduction_edge_eV": {"(+1/−1)": {"r²SCAN": -1.06, "HSE06": -1.25, "DD-PBE0": -1.69, "HISS": -1.72, "HSE06, relaxed": -1.27}, "(+1/0)": {"r²SCAN": -1.2, "HSE06": -1.25, "DD-PBE0": -1.72, "HISS": -1.83, "HSE06, relaxed": -1.28}, "(0/−1)": {"r²SCAN": -0.92, "HSE06": -1.24, "DD-PBE0": -1.66, "HISS": -1.61, "HSE06, relaxed": -1.27}}, "those_levels_over_the_valence_edge_eV": {"(+1/−1)": {"r²SCAN": 0.5, "HSE06": 1.42, "DD-PBE0": 2.0, "HISS": 1.9, "HSE06, relaxed": 1.47}, "(+1/0)": {"r²SCAN": 0.36, "HSE06": 1.42, "DD-PBE0": 1.97, "HISS": 1.79, "HSE06, relaxed": 1.46}, "(0/−1)": {"r²SCAN": 0.64, "HSE06": 1.43, "DD-PBE0": 2.02, "HISS": 2.01, "HSE06, relaxed": 1.47}}, "correlation_energy_U,_the_second_electron's_level_less_the_first's_eV": {"r²SCAN": 0.28, "HSE06": 0.01, "DD-PBE0": 0.06, "HISS": 0.22, "HSE06, relaxed": 0.01}, "stablest_of_these_charges_at_the_conduction_edge,_before_any_hop": {"r²SCAN": "−1", "HSE06": "−1", "DD-PBE0": "−1", "HISS": "−1", "HSE06, relaxed": "−1"}, "those_methods_agree_on_it": true, "note_on_the_runs": "A run of rough relaxations has up to four, with the time of all and the steps of the longest.", "run_times": ["rough r²SCAN relaxations of a search, in our DFT code, 34 runs (174 atoms): 76 to 1,132 s each on 4 vCPUs (AMD EPYC, Intel Xeon).", "relaxations with a learned potential, and not DFT, 2 runs (174 atoms): 6 to 7 s each on one shared H100.", "r²SCAN relaxation and single point, in our DFT code, 4 runs (174 atoms): 208 to 610 s each on 8 vCPUs (AMD EPYC, Intel Xeon).", "single points in HSE06, DD-PBE0, HISS, with the search for lower states, in our DFT code, 3 runs (174 atoms): 56 to 111 s each on one H100.", "HSE06 relaxation and single point, in our DFT code, 3 runs (174 atoms): 24 to 48 s each on one H100.", "r²SCAN force constants by finite differences, in our DFT code, 3 runs (174 atoms): 210 to 486 s each on 8 vCPUs (AMD EPYC).", "the molecule N₂ in each method, with its modes, in our DFT code (2 atoms): 356 s on 8 vCPUs (Intel Xeon).", "the molecule O₂ in each method, in our DFT code (2 atoms): 42 s on one H200.", "single points in HSE06, DD-PBE0, HISS, with the search for lower states, in our DFT code (174 atoms): 2,368 s on 16 vCPUs (Intel Xeon).", "HSE06 relaxation and single point, in our DFT code (174 atoms): 868 s on 16 vCPUs (Intel Xeon).", "single points in r²SCAN, HSE06, DD-PBE0, HISS, with the search for lower states, in our DFT code (174 atoms): 2,927 s on 32 vCPUs (AMD EPYC).", "single points in HSE06, with the search for lower states, in our DFT code (174 atoms): 46 s on one H100."]}